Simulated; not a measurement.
{"formula": "ScHf2B6", "space_group": "P6/mmm", "property": "electric field gradients and quadrupole couplings", "method": {"name": "r²SCAN", "program": "dft", "known_error": "In our tests on 74 crystals, 83 quadrupole couplings of various elements lay typically 10% from the measured ones, and within 25% four times in five, though small ones can be far off."}, "notes": ["The gradients are for atoms at rest. Vzz is the tensor's principal value of largest size. A coupling is the size of eQVzz/h, for the isotope's tabulated quadrupole moment Q (Stone, IAEA, INDC(NDS)-0833, 2021).", "Spin–orbit coupling is left out, which can move the gradients at and beside Hf. In our tests it moved some heavy elements' by next to nothing, and Bi's in Bi₂Se₃ by over half."], "caution": "Some of these results are doubtful; see the notes after them.", "structure": {"cell": {"a": 5.433, "c": 3.489}, "sites": [["Sc", "1a", 0, 0, 0], ["Hf", "2c", "1/3", "2/3", 0], ["B", "6k", 0.333, 0, 0.5]], "relaxed_in": "r²SCAN", "starting_structure": "a calculated one from the Alexandria database"}, "values": {"sites": {"Sc": {"Vzz_1e21_V_per_m2": 1.42, "asymmetry": 0.0, "isotope": "45Sc", "quadrupole_coupling_size_MHz": 7.57, "highest_NQR_line_MHz": 1.62}, "Hf": {"Vzz_1e21_V_per_m2": 10.3, "asymmetry": 0.0, "isotope": "177Hf", "quadrupole_coupling_size_MHz": 838, "highest_NQR_line_MHz": 180}, "B": {"Vzz_1e21_V_per_m2": 0.22, "asymmetry": 0.1, "Vzz_axis": "along c", "isotope": "11B", "quadrupole_coupling_size_MHz": 0.217, "highest_NQR_line_MHz": 0.109}}}, "ground_state": {"method": "r²SCAN", "program": "dft", "energy_above_hull_meV_per_atom": 0, "magnetic_order": "none"}, "notes_on_the_results": {"notes": ["By Löwdin's projections, B's p orbital along the axis of Vzz holds 0.92 electrons, and the two across it 0.85 each on average. These counts move charge from anions to cations, so they compare only between sites with like neighbours, and to about 0.03 electron. In our tests an imbalance of under 0.2 electron followed the gradient poorly.", "At Sc and Hf, a coarser mesh of k-points may change the gradient by up to a quarter, or by 0.04 × 10²¹ V/m² where it is small."]}, "run_times": {"this_property": ["r²SCAN single point with electric field gradients (9 atoms, 5,175 k-points): 8 s on 16 vCPUs (AMD EPYC).", "r²SCAN single point with electric field gradients (9 atoms, 2,592 k-points): 15 s on 4 vCPUs (AMD EPYC).", "r²SCAN single point (9 atoms, 1,134 k-points): 13 s on 4 vCPUs (AMD EPYC).", "Together these used 4.0 vCPU-minutes."]}}